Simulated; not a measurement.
{"formula": "VNi3", "space_group": "I4/mmm", "property": "relaxed structure and ground state", "method": {"name": "PBE+D3", "program": "dft", "in_general": "The crystal is relaxed with density functional theory in a plane-wave PAW code, using PBE+D3, with spin. That is PBE, a GGA functional, with the D3(BJ) correction for dispersion forces. DFT starts from a learned potential's guess (PET-MAD or PET-OMat) where that lies near the starting structure, and from the starting structure too where the guess goes far. A few collinear magnetic orders are tried wherever a moment survives, and the relaxation keeps the starting symmetry unless such an order lowers it. All this is at 0 K, for perfectly ordered crystals, without zero-point energy, spin–orbit coupling or a Hubbard U."}, "structure": {"cell": {"a": 3.488, "c": 7.125}, "sites": [["V", "2a", 0, 0, 0], ["Ni", "2b", 0, 0, 0.5], ["Ni", "4d", 0, 0.5, 0.25]], "relaxed_in": "PBE+D3", "starting_structure": "a measured one from the Crystallography Open Database", "before_relaxation": {"space_group": "I4/mmm", "cell": {"a": 3.54, "c": 7.22}, "sites": [["V", "2a", 0, 0, 0], ["Ni", "2b", 0, 0, 0.5], ["Ni", "4d", 0, 0.5, 0.25]]}}, "values": {"volume_Å3_per_atom": 10.84, "density_g_per_cm3": 8.7, "formation_energy_eV_per_atom": -0.261, "band_gap_eV": 0.0, "magnetic_order": "none"}, "measured": ["Measured at an unlisted temperature: a = 3.540 Å and c = 7.220 Å (High Temp. Alloys: Theory Des., Conf. Proc., page 115, 1984; COD 1537762). The relaxed volume is 4.2% smaller."], "notes_on_the_results": {"notes": ["Relaxed VNi₃: space group I4/mmm, 4 atoms in the primitive cell, 10.84 Å³ per atom, 8.70 g/cm³", "Neighbours: V has 12 Ni (4 at 2.47 and 8 at 2.49 Å) [cuboctahedron]. Ni1 has 4 V at 2.47 Å and 8 Ni at 2.49 Å [cuboctahedron]. Ni2 has 8 Ni (4 at 2.47 and 4 at 2.49 Å) and 4 V at 2.49 Å [cuboctahedron]. The shortest V–V distance is 3.49 Å.", "Formation energy: −0.261 eV per atom, from bcc V (space group Im-3m) and ferromagnetic fcc Ni (space group Fm-3m).", "Magnetism: no moments. No lower state came from starting with parallel or opposed spins.", "Band gap (PBE+D3): none, so it is a metal. The density of states at the Fermi level, averaged over about 0.1 eV, is 0.60 per eV per atom."]}, "run_times": {"this_calculation": ["PBE+D3 single point, 10 runs: from 4 s (4 atoms, 200 k-points, spin-polarised) to 12 s (8 atoms, 500 k-points, spin-polarised, light settings) on 4 vCPUs (AMD EPYC), summing to 56 s.", "PBE+D3 relaxation, 2 runs (4 atoms): 6 s (864 k-points, 5 steps) and 12 s (4,800 k-points, 4 steps) on 4 vCPUs (AMD EPYC).", "PBE+D3 single point with band energies (4 atoms, 1,024 k-points, bands at 399 k-points): 6 s on 4 vCPUs (AMD EPYC).", "s-dftd3, D3 dispersion energies at several volumes (4 atoms): 1 s on 4 vCPUs (AMD EPYC).", "Together these used 5.4 vCPU-minutes."]}}